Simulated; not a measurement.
{"property": "hyperfine couplings of a paramagnetic defect, as ESR and ENDOR would see them", "host": "β-Ga₂O₃", "formula": "Ga2O3", "defect": "Cl on a site of O next to Fe on a site of Ga", "symbol": "Cl_O–Fe_Ga", "charge": 1, "spin_S": "5/2", "lies_on": "site 1 of O's 3 kinds (3 Ga at a mean 1.91 Å in the crystal) and site 2 of Ga's 2 kinds (6 O at a mean 2.00 Å in the crystal)", "method": "Every coupling is calculated by DFT, and not measured, in the plane-wave PAW program VASP 6.6.1 (a patched build), with the tensors as in Szász, Hornos, Marsman and Gali (Phys. Rev. B 88, 075202). Each is under its method's name: the screened hybrid HSE06; DD-PBE0, an unscreened hybrid with a share of 1/ε∞ = 0.265 of exact exchange (with ε∞ from r²SCAN in our DFT code); the meta-GGA r²SCAN; or the GGA PBEsol. With less exact exchange a trapped carrier tends to spread further. The cell has 170 sites, on r²SCAN's lattice from our DFT code, with the Γ point alone, a cutoff of 405 eV and the PAW files Cl_GW, Fe_pv, Ga_d_GW and O. The starting structure and the spin came from an earlier search over sites, shapes and spins, in r²SCAN and HSE06 in our DFT code. HSE06 relaxed it at that spin, aiming at forces under 0.05 eV/Å. Each method was then made self-consistent at that one structure and spin, from HSE06's orbitals. The contact term includes VASP's perturbative term for the core's polarisation at Fe and O, which VASP finds with a GGA's potential in every method. It leaves out the frozen core's polarisation at Cl and Ga. No zero-field splitting is given, since this method can't give one for spins on heavier atoms or on separate anions. The calculation is scalar-relativistic, with no spin–orbit coupling, and so has no g shift and no orbital term. It has no vibrations either. Nuclear spins, moments and abundances are from EasySpin's table, after Stone (IAEA INDC(NDS)-0658 and 0650).", "lab_check": "For transition-metal guests' own nuclei, the method missed its check against 28 measured couplings: HSE06's median error in a coupling's size was 39%, with 8 within 30%. DD-PBE0's was 39%, r²SCAN's 51% and PBEsol's 48%. Even the 16 d³ and d⁵ ions of V to Fe, which have little orbital moment, were all too small in size in HSE06, by 30 to 57%. The 5 d⁷ and d⁸ ions of Co, Ni and Cu, whose orbital term is left out, were all too large, by 15 to 216%. For nuclei other than transition-metal guests' own, the method passed its check against 73 measured couplings of 45 centres: HSE06's median error in a coupling's size was 7%, with 65 within 30%. DD-PBE0's was 7%, r²SCAN's 10% and PBEsol's 19%. HSE06's median error in 16 measured quadrupole couplings' sizes was 8%, and 58 of 71 centres had the point group of their source's model. Signs weren't checked, and many of the measured values were read from abstracts or from others' tables. Another 8 measured centres have no finished calculation.", "known_error": "In tests in HSE06 on a few centres, the largest coupling of the atom with the most spin changed by up to 7% in a cell twice as large (5 centres, in SiC, AlN, Si₃N₄ and HfO₂), by up to 3% with a higher cutoff and finer grids (9 centres), and by under 1% when relaxed further (10). In the first two of those tests, weaker couplings changed by up to 11% and 6%. All of those were at the Γ point. For five more centres in smaller cells of InGaZnO₄, In₂O₃ and ZnO, three of them at a mean-value point, the higher cutoff and finer grids changed none by over 4%. In narrower gaps the spin reaches further, and the errors are larger: for Se⁺ in Si, in PBEsol, 512 sites on a mesh changed the nearest Si's coupling by about 20%, and a weaker one by over a factor of two. Each PAW file was tested on a few small radicals or free ions, against all-electron X2C in PySCF in the same functional, with the coupling's operator by our own code. Each isotope below has VASP's error in a for the worst test with s-like spin, and for the worst with pure p or d spin, whose a comes from polarisation alone, where there was such a test. Those errors are percentages of the all-electron HSE06 value, and a positive one lies on the side away from zero. With p or d spin, much of r²SCAN's and PBEsol's difference from HSE06 in a is this error in the core's treatment, so b and the atoms' spins compare the functionals more fairly. The field gradients weren't tested in that way. Quadrupole couplings of B, Zn, Ga, Ge and In may be somewhat off. Searching 61 defects again, with three times the random moves, found a lower state at 7 of their 183 stable charges (4%).", "definitions": "Couplings are for H = S·A·I, with the state's whole spin S, and include the sign of the isotope's magnetic moment. The isotropic part a is the contact term. The axial part b is half of the dipolar principal value of largest size, so an axial tensor has a + 2b along its axis and a − b across it. At g = 2, 28.0 MHz splits a line by 1 mT. Vzz is the electric field gradient's principal value of largest size, and η is |Vxx − Vyy|/|Vzz|. In the methods other than HSE06, b and Vzz are from the principal values whose axes lie nearest to HSE06's. An atom's spin is the net spin, in electrons, of all the space that is nearer to it than to any other atom, so a vacancy's is shared among its neighbours. The parts by angular momentum are those within its PAW sphere, which misses much of a diffuse orbital and can take in some of a neighbour's. Places are in Å from the defect's middle. They and the axes are in the Cartesian frame of the primitive cell below. A small v is a vacancy.", "notes": ["Spin lies in the d shell of Fe. Except in high-spin d⁵ and octahedral d³, the missing orbital term can change its couplings by up to a factor of three, or even their sign."], "structure_in_HSE06": {"in_words": "One Cl lies 0.37 Å from a 3-fold site of O, with 2 Ga at 2.27 to 2.40 Å, 1 Fe at 2.40 Å and 5 O at 2.85 to 2.89 Å. One Fe lies on a 6-fold site of Ga, with 5 O at 1.93 to 2.13 Å and 1 Cl at 2.40 Å. Those two atoms are 2.40 Å apart.", "atoms_as_element_x_y_z_spin": ["Cl 0.36 0.85 -0.77 0.06", "Fe -0.36 -0.85 0.77 4.28", "O -2.21 -0.68 0.25 0.13", "O -0.47 -2.26 2.09 0.13", "O 0.03 -2.24 -0.53 0.15", "O 1.61 -0.70 1.32 0.09", "O -0.46 0.88 2.00 0.07", "Ga -0.60 0.84 -2.83 0.00", "Ga -0.36 2.52 0.79 0.00"]}, "spin_on_all_atoms_by_element": {"HSE06": {"Cl": 0.06, "Fe": 4.28, "Ga": 0.03, "O": 0.63}, "DD-PBE0": {"Cl": 0.06, "Fe": 4.29, "Ga": 0.03, "O": 0.62}, "r²SCAN": {"Cl": 0.07, "Fe": 4.16, "Ga": 0.04, "O": 0.73}, "PBEsol": {"Cl": 0.08, "Fe": 4.01, "Ga": 0.06, "O": 0.85}}, "isotopes": {"⁵⁷Fe": {"I": "1/2", "γ/2π_MHz/T": 1.379, "natural_abundance_percent": 2.119, "tests_on_radicals": {"with pure d spin": {"all_electron_a_in_HSE06_MHz": -40.0, "VASP's_error_percent": {"HSE06": -3, "r²SCAN": 23, "PBEsol": 2}}}}, "³⁵Cl": {"I": "3/2", "γ/2π_MHz/T": 4.177, "Q_barn": -0.0817, "natural_abundance_percent": 75.78, "tests_on_radicals": {"with s-like spin": {"all_electron_a_in_HSE06_MHz": 75.1, "VASP's_error_percent": {"HSE06": 2, "r²SCAN": -10, "PBEsol": 9}}, "with pure p spin": {"all_electron_a_in_HSE06_MHz": -17.0, "VASP's_error_percent": {"HSE06": -28, "r²SCAN": 82, "PBEsol": -97}}, "VASP's_error_in_b_in_HSE06_percent": 0}}, "¹⁷O": {"I": "5/2", "γ/2π_MHz/T": -5.774, "Q_barn": -0.0256, "natural_abundance_percent": 0.038, "tests_on_radicals": {"with s-like spin": {"all_electron_a_in_HSE06_MHz": -275, "VASP's_error_percent": {"HSE06": 3, "r²SCAN": 15, "PBEsol": 6}}, "with pure p spin": {"all_electron_a_in_HSE06_MHz": -58.8, "VASP's_error_percent": {"HSE06": 5, "r²SCAN": 69, "PBEsol": 19}}, "VASP's_error_in_b_in_HSE06_percent": 2}}, "⁶⁹Ga": {"I": "3/2", "γ/2π_MHz/T": 10.248, "Q_barn": 0.171, "natural_abundance_percent": 60.108, "tests_on_radicals": {"with s-like spin": {"all_electron_a_in_HSE06_MHz": 1783, "VASP's_error_percent": {"HSE06": -1, "r²SCAN": -3, "PBEsol": 0}}, "with pure p spin": {"all_electron_a_in_HSE06_MHz": -310, "VASP's_error_percent": {"HSE06": 22, "r²SCAN": 31, "PBEsol": 5}}, "VASP's_error_in_b_in_HSE06_percent": -2}}}, "about_the_shells": "No symmetry was imposed on the runs. The approximate point group has those of the crystal's operations that keep the nearby atoms within 0.07 Å (0.2 Å in a flexible network, if its bonds match), and the main spins and their couplings within 15%, in HSE06 or on a mesh if one was run. Spins and tensors are averaged over it, since the supercell and its k-point often have less symmetry than the defect. Where they split like nuclei by more than that, the group found is too low. A shell is the nuclei of one element that lie about as far from the defect's middle and whose principal values match within about 5% of the largest, by symmetry or by chance. Its values are their mean, and its place, neighbours and axis are those of one of them. Only the defect's own atoms, those with the most spin and the most strongly coupled are given, and none that lies nearly as close to the defect's image in the next cell. The values are for one frozen structure, whose spin can be gathered on fewer atoms than ESR finds. A real centre that hops or tunnels between like distortions shows their average, and one on another of the host's sites may differ.", "approximate_point_group": "C1", "shells": [{"nucleus": "⁵⁷Fe", "count": 1, "role": "the defect's own and the one with the most spin in HSE06", "place_Å": "-0.36 -0.85 0.77", "neighbours": "5 O at 1.93 to 2.13 Å and 1 Cl at 2.40 Å", "spin_on_each_atom": {"HSE06": 4.276, "DD-PBE0": 4.289, "r²SCAN": 4.16, "PBEsol": 4.012}, "spin_in_its_sphere_in_HSE06": {"s": 0.013, "p": 0.024, "d": 4.197}, "isotropic_a_MHz": {"HSE06": -20.4, "DD-PBE0": -20.7, "r²SCAN": -16.1, "PBEsol": -15.9}, "core's_part_of_a_in_HSE06_MHz": -29.6, "axial_b_MHz": {"HSE06": -0.08, "DD-PBE0": -0.07, "r²SCAN": -0.1, "PBEsol": -0.15}, "principal_values_in_HSE06_MHz": [-20.5, -20.4, -20.2]}, {"nucleus": "³⁵Cl", "count": 1, "role": "the defect's own", "place_Å": "0.36 0.85 -0.77", "from_the_nearest_atom_with_the_most_spin_Å": 2.4, "neighbours": "2 Ga at 2.27 to 2.40 Å and 1 Fe at 2.40 Å", "spin_on_each_atom": {"HSE06": 0.061, "DD-PBE0": 0.06, "r²SCAN": 0.068, "PBEsol": 0.076}, "spin_in_its_sphere_in_HSE06": {"s": 0.005, "p": 0.048, "d": 0.001}, "isotropic_a_MHz": {"HSE06": 7.37, "DD-PBE0": 7.37, "r²SCAN": 8.19, "PBEsol": 7.59}, "axial_b_MHz": {"HSE06": 2.48, "DD-PBE0": 2.47, "r²SCAN": 2.58, "PBEsol": 2.67}, "principal_values_in_HSE06_MHz": [12.3, 4.98, 4.79], "axis_of_b_in_HSE06": "0.34 0.76 -0.56", "quadrupole_coupling_eQVzz/h_MHz": {"HSE06": -14.9, "DD-PBE0": -14.9, "r²SCAN": -14.6, "PBEsol": -15.3}, "η_in_HSE06": 0.78}, {"nucleus": "¹⁷O", "count": 1, "place_Å": "0.03 -2.24 -0.53", "from_the_nearest_atom_with_the_most_spin_Å": 1.95, "neighbours": "2 Ga at 1.84 to 1.95 Å and 1 Fe at 1.95 Å", "spin_on_each_atom": {"HSE06": 0.147, "DD-PBE0": 0.145, "r²SCAN": 0.168, "PBEsol": 0.19}, "spin_in_its_sphere_in_HSE06": {"s": 0.009, "p": 0.118}, "isotropic_a_MHz": {"HSE06": -14.7, "DD-PBE0": -14.7, "r²SCAN": -17.0, "PBEsol": -14.7}, "core's_part_of_a_in_HSE06_MHz": 3.92, "axial_b_MHz": {"HSE06": -2.75, "DD-PBE0": -2.75, "r²SCAN": -2.72, "PBEsol": -2.28}, "principal_values_in_HSE06_MHz": [-20.2, -13.4, -10.4], "axis_of_b_in_HSE06": "-0.28 0.77 0.57", "quadrupole_coupling_eQVzz/h_MHz": {"HSE06": 4.5, "DD-PBE0": 4.51, "r²SCAN": 4.24, "PBEsol": 4.09}, "η_in_HSE06": 0.78}, {"nucleus": "¹⁷O", "count": 1, "place_Å": "-2.21 -0.68 0.25", "from_the_nearest_atom_with_the_most_spin_Å": 1.93, "neighbours": "2 Ga at 1.84 to 1.85 Å and 1 Fe at 1.93 Å", "spin_on_each_atom": {"HSE06": 0.129, "DD-PBE0": 0.127, "r²SCAN": 0.15, "PBEsol": 0.174}, "spin_in_its_sphere_in_HSE06": {"s": 0.009, "p": 0.1}, "isotropic_a_MHz": {"HSE06": -15.6, "DD-PBE0": -15.6, "r²SCAN": -18.0, "PBEsol": -16.2}, "core's_part_of_a_in_HSE06_MHz": 3.28, "axial_b_MHz": {"HSE06": 1.77, "DD-PBE0": 1.75, "r²SCAN": 1.94, "PBEsol": 2.1}, "principal_values_in_HSE06_MHz": [-19.0, -15.8, -12.1], "quadrupole_coupling_eQVzz/h_MHz": {"HSE06": 5.71, "DD-PBE0": 5.72, "r²SCAN": 5.38, "PBEsol": 5.12}, "η_in_HSE06": 0.18}, {"nucleus": "¹⁷O", "count": 1, "place_Å": "-0.47 -2.26 2.09", "from_the_nearest_atom_with_the_most_spin_Å": 1.94, "neighbours": "3 Ga at 1.87 to 2.13 Å and 1 Fe at 1.94 Å", "spin_on_each_atom": {"HSE06": 0.135, "DD-PBE0": 0.133, "r²SCAN": 0.15, "PBEsol": 0.163}, "spin_in_its_sphere_in_HSE06": {"s": 0.007, "p": 0.107}, "isotropic_a_MHz": {"HSE06": -11.5, "DD-PBE0": -11.5, "r²SCAN": -13.3, "PBEsol": -10.6}, "core's_part_of_a_in_HSE06_MHz": 3.62, "axial_b_MHz": {"HSE06": -3.2, "DD-PBE0": -3.19, "r²SCAN": -3.29, "PBEsol": -2.97}, "principal_values_in_HSE06_MHz": [-17.9, -8.64, -7.89], "axis_of_b_in_HSE06": "-0.01 0.77 -0.64", "quadrupole_coupling_eQVzz/h_MHz": {"HSE06": -2.35, "DD-PBE0": -2.34, "r²SCAN": -2.26, "PBEsol": -2.35}, "η_in_HSE06": 0.17}, {"nucleus": "¹⁷O", "count": 1, "place_Å": "1.61 -0.70 1.32", "from_the_nearest_atom_with_the_most_spin_Å": 2.06, "neighbours": "3 Ga at 1.88 to 2.09 Å and 1 Fe at 2.06 Å", "spin_on_each_atom": {"HSE06": 0.091, "DD-PBE0": 0.089, "r²SCAN": 0.101, "PBEsol": 0.109}, "spin_in_its_sphere_in_HSE06": {"s": 0.006, "p": 0.073}, "isotropic_a_MHz": {"HSE06": -10.3, "DD-PBE0": -10.3, "r²SCAN": -11.7, "PBEsol": -10.3}, "core's_part_of_a_in_HSE06_MHz": 2.42, "axial_b_MHz": {"HSE06": -3.05, "DD-PBE0": -3.04, "r²SCAN": -3.21, "PBEsol": -3.13}, "principal_values_in_HSE06_MHz": [-16.4, -7.34, -7.16], "axis_of_b_in_HSE06": "0.93 0.05 0.36", "quadrupole_coupling_eQVzz/h_MHz": {"HSE06": -2.72, "DD-PBE0": -2.72, "r²SCAN": -2.64, "PBEsol": -2.67}, "η_in_HSE06": 0.4}, {"nucleus": "¹⁷O", "count": 1, "place_Å": "-0.46 0.88 2.00", "from_the_nearest_atom_with_the_most_spin_Å": 2.13, "neighbours": "3 Ga at 1.88 to 2.04 Å and 1 Fe at 2.13 Å", "spin_on_each_atom": {"HSE06": 0.073, "DD-PBE0": 0.072, "r²SCAN": 0.082, "PBEsol": 0.09}, "spin_in_its_sphere_in_HSE06": {"s": 0.006, "p": 0.058}, "isotropic_a_MHz": {"HSE06": -9.43, "DD-PBE0": -9.43, "r²SCAN": -11.0, "PBEsol": -9.96}, "core's_part_of_a_in_HSE06_MHz": 1.89, "axial_b_MHz": {"HSE06": -2.49, "DD-PBE0": -2.48, "r²SCAN": -2.61, "PBEsol": -2.51}, "principal_values_in_HSE06_MHz": [-14.4, -7.11, -6.76], "axis_of_b_in_HSE06": "0.01 0.80 0.60", "quadrupole_coupling_eQVzz/h_MHz": {"HSE06": -2.1, "DD-PBE0": -2.09, "r²SCAN": -2.04, "PBEsol": -2.11}, "η_in_HSE06": 0.61}, {"nucleus": "⁶⁹Ga", "count": 1, "place_Å": "-0.39 -2.21 -2.32", "from_the_nearest_atom_with_the_most_spin_Å": 3.38, "neighbours": "4 O at 1.83 to 1.86 Å", "spin_on_each_atom": {"HSE06": 0.006, "DD-PBE0": 0.006, "r²SCAN": 0.008, "PBEsol": 0.01}, "spin_in_its_sphere_in_HSE06": {"s": 0.002, "p": 0.004, "d": 0.002}, "isotropic_a_MHz": {"HSE06": 6.33, "DD-PBE0": 6.21, "r²SCAN": 8.24, "PBEsol": 11.5}, "axial_b_MHz": {"HSE06": 0.84, "DD-PBE0": 0.83, "r²SCAN": 0.88, "PBEsol": 0.98}, "principal_values_in_HSE06_MHz": [8.01, 5.76, 5.22], "axis_of_b_in_HSE06": "0.25 0.02 0.97", "quadrupole_coupling_eQVzz/h_MHz": {"HSE06": -15.1, "DD-PBE0": -15.1, "r²SCAN": -14.7, "PBEsol": -14.7}, "η_in_HSE06": 0.88}], "agreement_between_methods": {"about": "Each is against HSE06. The overlap is 1 − Σ|s − s′|/Σ(|s| + |s′|) over all atoms, and is 1 where their spins are the same. The counts and the mean are over the shells above that have a principal value of 5 MHz or more in HSE06, and the mean is of the changes' sizes, in the principal value whose axis lies nearest to that of HSE06's largest. DD-PBE0 has nearly HSE06's share of exact exchange in this host, so their agreement is little test.", "DD-PBE0": {"overlap_of_the_atoms'_spins": 1.0, "shells_with_the_same_sign_of_a": "8 of 8", "same_strongest_shell": true, "mean_change_in_the_largest_principal_value_percent": 1}, "r²SCAN": {"overlap_of_the_atoms'_spins": 0.98, "shells_with_the_same_sign_of_a": "8 of 8", "same_strongest_shell": false, "mean_change_in_the_largest_principal_value_percent": 14}, "PBEsol": {"overlap_of_the_atoms'_spins": 0.95, "shells_with_the_same_sign_of_a": "8 of 8", "same_strongest_shell": false, "mean_change_in_the_largest_principal_value_percent": 14}}, "host_crystal": {"space_group": "C2/m", "primitive_cell_Å": ["0.0000 3.0398 0.0000", "-1.3888 0.0000 5.6410", "6.1283 -1.5199 0.0022"], "supercell_matrix": [[-2, -2, -1], [-4, 1, 0], [1, -1, -2]], "nearest_image_Å": 12.6}, "run_times": ["a rough start in PBEsol or PBEsol+U, an HSE06 relaxation, and the couplings in HSE06 and then in the three other methods, in VASP (170 atoms): 7,025 s on 32 vCPUs (Intel Xeon)."]}